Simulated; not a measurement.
{"formula": "LaCuGeN", "space_group": "P4/nmm", "property": "plasma frequency and Fermi velocity", "method": {"name": "r²SCAN", "program": "The DFT code and BoltzTraP2 26.3.1", "known_error": "In our tests on 28 metals, its plasma frequencies missed the measured ones by 13% in the median and were mostly too high, most of all in the magnets Fe and FeSn, at 1.7 and 2.6 times the measured."}, "notes": ["BoltzTraP2 interpolated the bands from 164 irreducible k-points. The sums over the Fermi surface are at 300 K, without spin–orbit coupling. The plasma frequency is Drude's, unscreened. All electrons are taken to have one mean free path λ, which isn't calculated. Correlations that make electrons heavier are left out."], "values": {"plasma_frequency_eV": 4.25, "rms_fermi_velocity_1e5_m_per_s": 7.43, "resistivity_times_mean_free_path_1e-16_ohm_m2": 21.7, "lowest_plasma_frequency_eV": 2.09, "highest_plasma_frequency_eV": 4.99, "resistivity_times_mean_free_path_along_best_axis_1e-16_ohm_m2": 16.5, "resistivity_times_mean_free_path_along_worst_axis_1e-16_ohm_m2": 59.1}, "structure": {"origin_choice": 2, "cell": {"a": 3.903, "c": 8.696}, "sites": [["La", "2c", 0.25, 0.25, 0.3469], ["Cu", "2a", 0.75, 0.25, 0], ["Ge", "2c", 0.25, 0.25, 0.8416], ["N", "2c", 0.25, 0.25, 0.6227]], "relaxed_in": "r²SCAN", "starting_structure": "a calculated one from the Alexandria database"}, "ground_state": {"method": "r²SCAN", "program": "dft", "energy_above_hull_meV_per_atom": 0, "magnetic_order": "none"}, "notes_on_the_results": {"notes": ["The plasma frequency is 4.99 eV in the ab plane and 2.09 along c, with a root mean square of 4.25. On their own k-mesh, these sums have 0.21 states per eV and atom at the Fermi level.", "The resistivity times λ is 16.5 × 10⁻¹⁶ Ω m² in the ab plane and 59.1 along c, with a harmonic mean of 21.7."]}, "run_times": {"this_property": ["r²SCAN single point with band energies, 2 runs (8 atoms, 384 k-points): 16 s (bands at 72 k-points) and 18 s (bands at 164 k-points) on 4 vCPUs (AMD EPYC).", "r²SCAN single point with band energies (8 atoms, 384 k-points, bands at 320 k-points): 11 s on 16 vCPUs (AMD EPYC).", "BoltzTraP2, band interpolation and Boltzmann transport, 2 runs (8 atoms, 3 bands): 5 s (72 irreducible k-points) and 6 s (164 irreducible k-points) on 4 vCPUs (AMD EPYC).", "Together these used 5.9 vCPU-minutes."]}}